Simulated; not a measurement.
{"subject": "Diffusion of F along the Σ19 (116)[1-10] symmetric tilt boundary of W (bcc)", "series": ["Solutes and the host's own atoms diffusing along the Σ19 (116)[1-10] symmetric tilt boundary of W (bcc), in which the moving element changes", "Diffusion of F along grain boundaries of W (bcc), in which the boundary changes", "Diffusion of F along the Σ19 (116)[1-10] symmetric tilt boundary of metals, in which the host changes"], "method": "Plane-wave PAW r²SCAN, at a cutoff of 570 eV, with no spin–orbit coupling, zero-point energy, tunnelling or entropy. The periodic cell has 100 sites and one defect, 8.2 Å from its images. Its size is fixed, as are the atoms at its second boundary, 13.2 Å away. The perfect crystal's cell has 128 sites, and meshes that are about as dense. A learned potential proposed the defect's forms and the hops between them, some of several atoms at once, within about 4.5 Å of the boundary. An optimiser of ours then relaxed on r²SCAN's forces the forms that might be lowest, and the forms and saddles of the lowest routes, aiming at 0.03 eV/Å, on 6 k-points and with a Gaussian smearing of 0.25 eV. Those runs had no spin. It passed by those of the host's hops that the potential, corrected by the case's DFT results, put about 0.3 eV or more under their route's top. For some lesser hop it found only a path that stays under the route's top, and no saddle. Hops in which atoms pass from site to site in a ring round the cell were left out. Each relaxed hop was traced from end to end, in steps that move no atom by more than about 1 Å, so a short one may have no points but its ends and its top. No frequencies were calculated. Each energy is a single point on 33 k-points, with a search for lower electronic states, extrapolated from a smearing of 0.15 eV. There the program solves a few k-points and interpolates to the rest, and the search's trials take a coarser mesh. The other methods are such single points on r²SCAN's deciding structures, on 33 k-points, scaled to their own volume of W: PBEsol (510 eV, lengths × 0.9952) and RPBE (510 eV, lengths × 1.0091). Lengths, charges and moments are r²SCAN's. A route is a chain of hops that carries F on without end, at least partly along the named direction, and its migration barrier is its highest point over that defect's lowest form. A guest and its vacancy or extra atom travel together, within about half the cell's width, so routes on which they part are left out. Each activation energy counts from the lowest state in its own cell, so where the boundary binds the mover it can have a higher one than the crystal and still carry more. An activation energy adds the cost of forming that defect from the lowest state of F in the same cell, with the host's atoms taken from or given to the perfect crystal.", "known_errors": "In random cases without a gap, a second search, twice as hard and on another potential, changed the easiest direction's value by 0.03 eV on average (2% of the mean value), and by over 0.1 eV in 4 of 32, and the other direction's by 0.02 eV on average (1% of the mean value), and by over 0.1 eV in 3 of 32. In tests, mostly of metals' grain boundaries, a new search in a cell of about twice the area changed the easiest direction's value by 0.15 eV on average (8% of the mean value), and by over 0.1 eV in 7 of 12, and the other direction's by 0.13 eV on average (6% of the mean value), and by over 0.1 eV in 3 of 11. One ordered boundary or interface at 0 K isn't a real one, which is more disordered and has many routes.", "lab_check": "This sort missed its lab check, of activation energies in metals. Differences between guests in one metal were off by 0.41 eV, or 148% of their measured size. Differences between metals' self-diffusion were off by 0.50 eV, or 54% of their measured size. Most guests' measurements are of the triple product, which includes segregation, and were compared with the route's top over the guest in the perfect crystal. The median of three of our higher-energy boundaries stood for a polycrystal. Each was taken in its easiest direction, though a real polycrystal needs the harder ones too.", "clean_boundary": {"method": "r²SCAN", "crystal": "bcc", "sigma": 19, "disorientation_deg": 26.53, "energy_J_m2": 2.741, "excess_volume_A": 0.34, "work_of_separation_J_m2": 5.56, "roomiest_hole_radius_A": 2.26, "roomiest_hole_radius_in_the_bulk_A": 1.77, "repeat_in_coincidence_cells": 1, "found_by": "A search of 2,143 trials on interatomic potentials, ranked by the learned PET-MAD, varied the grains' slide, the boundary's number of atoms and its repeat, at the crystal's composition. r²SCAN relaxed the lowest candidates, and this is the lowest of those that ended soundly, or the simplest that ties with it."}, "doubts": ["Some of these results are doubtful; see the notes after them."], "in_the_perfect_crystal": [{"defect": "F on a site", "searched": {"PET-MAD": {"starts": 5, "forms": 2}, "r²SCAN": {"forms": 1}}, "forms": [{"form": "A", "F": {"neighbours_A": {"W": [2.19, 2.33, 2.34, 2.34, 2.35]}, "next_atom_beyond_those_A": 3.35, "Voronoi_volume_A3": 14.9, "from_the_nearest_W_site_A": 1.06, "Bader_charge_e": -0.79}, "over_the_lowest_form_eV": {"r²SCAN": 0.0}}], "lowest_form_over_the_lowest_state_of_F_here_eV": {"r²SCAN": 0.0, "PBEsol": 0.0, "RPBE": 0.0}}, {"defect": "F in place of W, with one W vacancy", "not_calculated": "The learned potential put this defect's forms, and any routes that it found, over 1 eV above another's."}, {"defect": "F as an interstitial", "searched": {"PET-MAD": {"starts": 22, "forms": 2, "paths": 70}, "r²SCAN": {"forms": 1, "paths": 5, "further_tops_looked_at": 5}}, "forms": [{"form": "A", "F": {"neighbours_A": {"W": [2.01, 2.01, 2.02, 2.02]}, "next_atom_beyond_those_A": 2.9, "Voronoi_volume_A3": 10.8, "Bader_charge_e": -0.84}, "over_the_lowest_form_eV": {"r²SCAN": 0.0}}], "lowest_form_over_the_lowest_state_of_F_here_eV": {"r²SCAN": 0.59, "PBEsol": 0.68, "RPBE": 0.81}, "main_hops": [{"hop": 1, "between_forms": ["A", "A"], "atoms_that_move_A": [["F", 1.12]], "F_at_the_top": {"neighbours_A": {"W": [1.97, 1.97, 2.04, 2.37, 2.37]}, "next_atom_beyond_those_A": 2.8, "Voronoi_volume_A3": 10.9, "Bader_charge_e": -0.85}, "top_over_its_two_ends_eV": {"r²SCAN": [0.37, 0.37]}, "top_over_the_lowest_form_eV": {"r²SCAN": 0.37}}], "lowest_route_in_any_direction": {"hops_in_a_repeat": 4, "repeat_A": 3.17, "highest_hop": 1, "migration_barrier_eV": {"r²SCAN": 0.37, "PBEsol": 0.36, "RPBE": 0.33}}}], "at_the_boundary": [{"defect": "F on a site", "searched": {"PET-MAD": {"starts": 33, "forms": 24}, "r²SCAN": {"forms": 2}}, "forms": [{"form": "A", "F": {"height_A": 0.53, "neighbours_A": {"W": [2.1, 2.14, 2.34, 2.43, 2.75]}, "next_atom_beyond_those_A": 3.4, "Voronoi_volume_A3": 16.2, "from_the_nearest_W_site_A": 1.58, "Bader_charge_e": -0.81}, "over_the_lowest_form_eV": {"r²SCAN": 0.0}}, {"form": "B", "F": {"height_A": 0.38, "neighbours_A": {"W": [2.09, 2.15, 2.29, 2.36]}, "next_atom_beyond_those_A": 2.86, "Voronoi_volume_A3": 15.9, "from_the_nearest_W_site_A": 1.91, "Bader_charge_e": -0.81}, "over_the_lowest_form_eV": {"r²SCAN": 0.04}}]}, {"defect": "F in place of W, with one W vacancy", "searched": {"PET-MAD": {"starts": 292, "forms": 273, "paths": 1292}, "r²SCAN": {"forms": 25, "paths": 20, "further_tops_looked_at": 38}}, "forms": [{"form": "A", "F": {"height_A": 0.29, "neighbours_A": {"W": [2.25, 2.27, 2.3, 2.3]}, "next_atom_beyond_those_A": 3.43, "Voronoi_volume_A3": 17.4, "from_the_nearest_W_site_A": 1.59, "Bader_charge_e": -0.82}, "emptiest_W_site_before_it_was_emptied": {"height_A": 0.45, "neighbours_A": {"W": [2.58, 2.58, 2.64, 2.64, 2.65, 2.66, 2.66, 2.84, 2.94, 3.14, 3.14]}, "next_atom_beyond_those_A": 4.19, "Voronoi_volume_A3": 15.0}, "nearest_atom_to_that_site_now_A": 1.84, "F_to_that_A": 1.84, "over_the_lowest_form_eV": {"r²SCAN": 0.0}}, {"form": "B", "F": {"height_A": 1.12, "neighbours_A": {"W": [2.09, 2.09, 2.46, 2.53]}, "next_atom_beyond_those_A": 3.09, "Voronoi_volume_A3": 16.1, "from_the_nearest_W_site_A": 1.43, "Bader_charge_e": -0.83}, "emptiest_W_site_before_it_was_emptied": {"height_A": 0.45, "neighbours_A": {"W": [2.58, 2.58, 2.64, 2.64, 2.65, 2.66, 2.66, 2.84, 2.94, 3.14, 3.14]}, "next_atom_beyond_those_A": 4.19, "Voronoi_volume_A3": 15.0}, "nearest_atom_to_that_site_now_A": 2.13, "F_to_that_A": 2.13, "host_atoms_well_off_their_sites": 2, "over_the_lowest_form_eV": {"r²SCAN": 1.32}}, {"form": "C", "F": {"height_A": 0.06, "neighbours_A": {"W": [2.07, 2.14, 2.16, 2.23]}, "next_atom_beyond_those_A": 3.08, "Voronoi_volume_A3": 14.4, "from_the_nearest_W_site_A": 1.89, "Bader_charge_e": -0.83}, "emptiest_W_site_before_it_was_emptied": {"height_A": 0.45, "neighbours_A": {"W": [2.58, 2.58, 2.64, 2.64, 2.65, 2.66, 2.66, 2.84, 2.94, 3.14, 3.14]}, "next_atom_beyond_those_A": 4.19, "Voronoi_volume_A3": 15.0}, "nearest_atom_to_that_site_now_A": 2.13, "F_to_that_A": 2.16, "host_atoms_well_off_their_sites": 2, "over_the_lowest_form_eV": {"r²SCAN": 1.92}}, {"form": "D", "F": {"height_A": 1.44, "neighbours_A": {"W": [2.22, 2.24, 2.39, 2.44]}, "next_atom_beyond_those_A": 3.09, "Voronoi_volume_A3": 17.0, "from_the_nearest_W_site_A": 1.45, "Bader_charge_e": -0.82}, "emptiest_W_site_before_it_was_emptied": {"height_A": 0.91, "neighbours_A": {"W": [2.63, 2.64, 2.64, 2.66, 2.67, 2.67, 2.76, 2.84, 3.0, 3.23, 3.23]}, "next_atom_beyond_those_A": 3.75, "Voronoi_volume_A3": 16.1}, "nearest_atom_to_that_site_now_A": 1.67, "F_to_that_A": 3.73, "host_atoms_well_off_their_sites": 1, "over_the_lowest_form_eV": {"r²SCAN": 2.13}}, {"form": "E", "F": {"height_A": 1.1, "neighbours_A": {"W": [2.17, 2.18, 2.25, 2.29]}, "next_atom_beyond_those_A": 2.81, "Voronoi_volume_A3": 13.9, "from_the_nearest_W_site_A": 1.67, "Bader_charge_e": -0.83}, "emptiest_W_site_before_it_was_emptied": {"height_A": 0.45, "neighbours_A": {"W": [2.58, 2.58, 2.64, 2.64, 2.65, 2.66, 2.66, 2.84, 2.94, 3.14, 3.14]}, "next_atom_beyond_those_A": 4.19, "Voronoi_volume_A3": 15.0}, "nearest_atom_to_that_site_now_A": 2.26, "F_to_that_A": 4.24, "host_atoms_well_off_their_sites": 1, "over_the_lowest_form_eV": {"r²SCAN": 2.16}}, {"form": "F", "F": {"height_A": 1.55, "neighbours_A": {"W": [2.2, 2.24, 2.26, 2.44, 2.68]}, "next_atom_beyond_those_A": 2.91, "Voronoi_volume_A3": 14.7, "from_the_nearest_W_site_A": 1.17, "Bader_charge_e": -0.81}, "emptiest_W_site_before_it_was_emptied": {"height_A": 0.91, "neighbours_A": {"W": [2.63, 2.64, 2.64, 2.66, 2.67, 2.67, 2.76, 2.84, 3.0, 3.23, 3.23]}, "next_atom_beyond_those_A": 3.75, "Voronoi_volume_A3": 16.1}, "nearest_atom_to_that_site_now_A": 1.53, "F_to_that_A": 3.76, "host_atoms_well_off_their_sites": 3, "over_the_lowest_form_eV": {"r²SCAN": 2.27}}], "main_hops": [{"hop": 1, "between_forms": ["B", "C"], "atoms_that_move_A": [["F", 1.8]], "F_at_the_top": {"height_A": 0.06, "neighbours_A": {"W": [2.07, 2.14, 2.16, 2.23]}, "next_atom_beyond_those_A": 3.08, "Voronoi_volume_A3": 14.4, "Bader_charge_e": -0.83}, "top": "Its higher end, as no barrier was found between the two.", "top_over_its_two_ends_eV": {"r²SCAN": [0.6, -0.01]}, "top_over_the_lowest_form_eV": {"r²SCAN": 1.91}}, {"hop": 2, "between_forms": ["A", "C"], "atoms_that_move_A": [["W", 1.55]], "W_at_the_top": {"height_A": 1.26, "neighbours_A": {"F": [2.06]}, "next_atom_beyond_those_A": 2.52, "Voronoi_volume_A3": 17.2, "Bader_charge_e": 0.22}, "top_over_its_two_ends_eV": {"r²SCAN": [2.1, 0.18]}, "top_over_the_lowest_form_eV": {"r²SCAN": 2.1}}, {"hop": 3, "between_forms": ["E", "D"], "atoms_that_move_A": [["W", 1.76], ["F", 1.02]], "F_at_the_top": {"height_A": 0.78, "neighbours_A": {"W": [2.09, 2.27, 2.32]}, "next_atom_beyond_those_A": 2.64, "Voronoi_volume_A3": 15.6, "Bader_charge_e": -0.82}, "top_over_its_two_ends_eV": {"r²SCAN": [0.52, 0.55]}, "top_over_the_lowest_form_eV": {"r²SCAN": 2.68}}, {"hop": 4, "between_forms": ["F", "D"], "atoms_that_move_A": [["W", 2.62], ["W", 1.59], ["W", 1.27], ["F", 0.87]], "F_at_the_top": {"height_A": 1.14, "neighbours_A": {"W": [2.14, 2.21, 2.24, 2.35]}, "next_atom_beyond_those_A": 2.87, "Voronoi_volume_A3": 15.4, "Bader_charge_e": -0.83}, "top_over_its_two_ends_eV": {"r²SCAN": [0.81, 0.95]}, "top_over_the_lowest_form_eV": {"r²SCAN": 3.08}}], "lowest_route_along_[1-10]": {"hops_in_a_repeat": 6, "repeat_A": {"[1-10]": 4.48, "[33-1]": 0.0}, "highest_hop": 2, "migration_barrier_eV": {"r²SCAN": 2.1, "PBEsol": 1.96, "RPBE": 1.96}}, "lowest_route_along_[33-1]": {"hops_in_a_repeat": 15, "repeat_A": {"[1-10]": 0.0, "[33-1]": 6.91}, "highest_hop": 4, "migration_barrier_eV": {"r²SCAN": 3.08, "PBEsol": 3.0, "RPBE": 2.92}}}, {"defect": "F as an interstitial", "searched": {"PET-MAD": {"starts": 122, "forms": 47, "paths": 960}, "r²SCAN": {"forms": 18, "paths": 13, "further_tops_looked_at": 27}}, "forms": [{"form": "A", "F": {"height_A": 0.5, "neighbours_A": {"W": [2.2, 2.32, 2.33, 2.36]}, "next_atom_beyond_those_A": 2.83, "Voronoi_volume_A3": 15.0, "Bader_charge_e": -0.83}, "host_atoms_well_off_their_sites": 1, "over_the_lowest_form_eV": {"r²SCAN": 0.0}}, {"form": "B", "F": {"height_A": 0.53, "neighbours_A": {"W": [2.22, 2.22, 2.35, 2.4]}, "next_atom_beyond_those_A": 2.93, "Voronoi_volume_A3": 14.8, "Bader_charge_e": -0.82}, "host_atoms_well_off_their_sites": 2, "over_the_lowest_form_eV": {"r²SCAN": 0.04}}, {"form": "C", "F": {"height_A": 0.27, "neighbours_A": {"W": [2.11, 2.12, 2.19, 2.23]}, "next_atom_beyond_those_A": 3.22, "Voronoi_volume_A3": 14.7, "Bader_charge_e": -0.82}, "over_the_lowest_form_eV": {"r²SCAN": 0.14}}, {"form": "D", "F": {"height_A": 0.35, "neighbours_A": {"W": [2.13, 2.14, 2.19, 2.28]}, "next_atom_beyond_those_A": 2.68, "Voronoi_volume_A3": 14.1, "Bader_charge_e": -0.81}, "over_the_lowest_form_eV": {"r²SCAN": 0.34}}, {"form": "E", "F": {"height_A": 1.08, "neighbours_A": {"W": [2.2, 2.31, 2.33, 2.41]}, "next_atom_beyond_those_A": 2.7, "Voronoi_volume_A3": 15.1, "Bader_charge_e": -0.83}, "host_atoms_well_off_their_sites": 2, "over_the_lowest_form_eV": {"r²SCAN": 0.37}}, {"form": "F", "F": {"height_A": 0.92, "neighbours_A": {"W": [2.2, 2.24, 2.28, 2.53]}, "next_atom_beyond_those_A": 2.9, "Voronoi_volume_A3": 14.9, "Bader_charge_e": -0.82}, "host_atoms_well_off_their_sites": 1, "over_the_lowest_form_eV": {"r²SCAN": 0.44}}, {"form": "G", "F": {"height_A": 0.65, "neighbours_A": {"W": [2.12, 2.21, 2.22, 2.4, 2.65]}, "next_atom_beyond_those_A": 3.04, "Voronoi_volume_A3": 15.5, "Bader_charge_e": -0.81}, "host_atoms_well_off_their_sites": 2, "over_the_lowest_form_eV": {"r²SCAN": 1.88}}, {"form": "H", "F": {"height_A": 1.21, "neighbours_A": {"W": [2.12, 2.15, 2.18, 2.3]}, "next_atom_beyond_those_A": 3.03, "Voronoi_volume_A3": 14.0, "Bader_charge_e": -0.82}, "host_atoms_well_off_their_sites": 2, "over_the_lowest_form_eV": {"r²SCAN": 2.4}}, {"form": "I", "F": {"height_A": 1.46, "neighbours_A": {"W": [2.14, 2.15, 2.17, 2.2, 2.21]}, "next_atom_beyond_those_A": 2.97, "Voronoi_volume_A3": 11.9, "Bader_charge_e": -0.82}, "host_atoms_well_off_their_sites": 1, "over_the_lowest_form_eV": {"r²SCAN": 2.6}}, {"form": "J", "F": {"height_A": 1.81, "neighbours_A": {"W": [2.09, 2.21, 2.26, 2.33, 2.36]}, "next_atom_beyond_those_A": 2.89, "Voronoi_volume_A3": 12.8, "Bader_charge_e": -0.82}, "host_atoms_well_off_their_sites": 1, "over_the_lowest_form_eV": {"r²SCAN": 2.8}}], "lowest_form_over_the_lowest_state_of_F_here_eV": {"r²SCAN": 0.0, "PBEsol": 0.0, "RPBE": 0.0}, "main_hops": [{"hop": 1, "between_forms": ["E", "F"], "atoms_that_move_A": [["W", 0.81]], "W_at_the_top": {"height_A": 1.3, "neighbours_A": {"W": [2.61, 2.78, 2.9, 2.94, 3.02, 3.09, 3.12, 3.12, 3.23, 3.36], "F": [3.36]}, "next_atom_beyond_those_A": 3.38, "Voronoi_volume_A3": 20.0, "Bader_charge_e": 0.21}, "top_over_its_two_ends_eV": {"r²SCAN": [0.15, 0.09]}, "top_over_the_lowest_form_eV": {"r²SCAN": 0.52}}, {"hop": 2, "between_forms": ["C", "D"], "atoms_that_move_A": [["F", 1.35]], "F_at_the_top": {"height_A": 0.07, "neighbours_A": {"W": [2.01, 2.17, 2.47, 2.49]}, "next_atom_beyond_those_A": 2.93, "Voronoi_volume_A3": 14.6, "Bader_charge_e": -0.82}, "top_over_its_two_ends_eV": {"r²SCAN": [0.46, 0.25]}, "top_over_the_lowest_form_eV": {"r²SCAN": 0.6}}, {"hop": 3, "between_forms": ["D", "D"], "atoms_that_move_A": [["F", 2.37]], "F_at_the_top": {"height_A": 0.04, "neighbours_A": {"W": [1.99, 2.19]}, "next_atom_beyond_those_A": 2.64, "Voronoi_volume_A3": 14.4, "Bader_charge_e": -0.82}, "top_over_its_two_ends_eV": {"r²SCAN": [0.3, 0.3]}, "top_over_the_lowest_form_eV": {"r²SCAN": 0.64}}, {"hop": 4, "between_forms": ["F", "C"], "atoms_that_move_A": [["W", 1.12], ["F", 0.81]], "F_at_the_top": {"height_A": 0.35, "neighbours_A": {"W": [2.12, 2.18, 2.2, 2.26]}, "next_atom_beyond_those_A": 3.13, "Voronoi_volume_A3": 14.8, "Bader_charge_e": -0.82}, "top_over_its_two_ends_eV": {"r²SCAN": [0.36, 0.66]}, "top_over_the_lowest_form_eV": {"r²SCAN": 0.8}}, {"hop": 5, "between_forms": ["C", "I"], "atoms_that_move_A": [["F", 3.05], ["W", 0.95]], "F_at_the_top": {"height_A": 1.05, "neighbours_A": {"W": [2.07, 2.08, 2.11, 2.17]}, "next_atom_beyond_those_A": 2.68, "Voronoi_volume_A3": 11.7, "Bader_charge_e": -0.83}, "top_over_its_two_ends_eV": {"r²SCAN": [3.06, 0.59]}, "top_over_the_lowest_form_eV": {"r²SCAN": 3.19}}, {"hop": 6, "between_forms": ["G", "J"], "atoms_that_move_A": [["F", 2.09], ["W", 1.36], ["W", 1.25]], "F_at_the_top": {"height_A": 1.09, "neighbours_A": {"W": [2.14, 2.16, 2.2, 2.39]}, "next_atom_beyond_those_A": 2.94, "Voronoi_volume_A3": 13.4, "Bader_charge_e": -0.8}, "top_over_its_two_ends_eV": {"r²SCAN": [1.36, 0.44]}, "top_over_the_lowest_form_eV": {"r²SCAN": 3.24}}, {"hop": 7, "between_forms": ["H", "I"], "atoms_that_move_A": [["W", 1.45], ["F", 1.01]], "F_at_the_top": {"height_A": 1.39, "neighbours_A": {"W": [2.08, 2.11, 2.18, 2.29]}, "next_atom_beyond_those_A": 2.82, "Voronoi_volume_A3": 12.9, "Bader_charge_e": -0.82}, "top_over_its_two_ends_eV": {"r²SCAN": [0.86, 0.66]}, "top_over_the_lowest_form_eV": {"r²SCAN": 3.26}}, {"hop": 8, "between_forms": ["G", "D"], "atoms_that_move_A": [["W", 2.81], ["W", 1.39]], "W_at_the_top": {"height_A": 0.0, "neighbours_A": {"F": [2.18], "W": [2.47, 2.49, 2.57, 2.58]}, "next_atom_beyond_those_A": 2.93, "Voronoi_volume_A3": 16.0, "Bader_charge_e": 0.01}, "top_over_its_two_ends_eV": {"r²SCAN": [1.38, 2.91]}, "top_over_the_lowest_form_eV": {"r²SCAN": 3.26}}], "lowest_route_along_[1-10]": {"hops_in_a_repeat": 7, "repeat_A": {"[1-10]": 4.48, "[33-1]": 0.0}, "highest_hop": 4, "migration_barrier_eV": {"r²SCAN": 0.8, "PBEsol": 0.83, "RPBE": 0.83}}, "lowest_route_along_[33-1]": {"hops_in_a_repeat": 6, "repeat_A": {"[1-10]": 0.0, "[33-1]": 6.91}, "highest_hop": 8, "migration_barrier_eV": {"r²SCAN": 3.26, "PBEsol": 3.21, "RPBE": 3.16}}}], "result": {"in the perfect crystal": {"carried_in_r²SCAN_by": "F as an interstitial", "activation_energy_eV": {"r²SCAN": 0.96, "PBEsol": 1.04, "RPBE": 1.14}}, "along [1-10]": {"carried_in_r²SCAN_by": "F as an interstitial", "activation_energy_eV": {"r²SCAN": 0.8, "PBEsol": 0.83, "RPBE": 0.83}}, "along [33-1]": {"carried_in_r²SCAN_by": "F as an interstitial", "activation_energy_eV": {"r²SCAN": 3.26, "PBEsol": 3.21, "RPBE": 3.16}}, "segregation_energy_eV_negative_if_bound": {"r²SCAN": -3.92, "PBEsol": -3.75, "RPBE": -3.6}, "easiest_top_over_the_lowest_state_in_the_perfect_crystal_eV": {"r²SCAN": -3.12, "PBEsol": -2.91, "RPBE": -2.77}, "easiest_direction_less_the_perfect_crystal_eV": {"r²SCAN": -0.16, "PBEsol": -0.21, "RPBE": -0.31}, "agreement": "The methods agree on the sign. In r²SCAN, PBEsol and RPBE the activation energy is lower along the boundary. They span 0.15 eV, or 48% of the largest.", "with_the_segregation_energy_counted": {"about": "That difference plus the segregation energy is the change in the activation energy of the flux of F, while it's dilute and in equilibrium with the perfect crystal. A strongly bound one soon fills its sites, and then gains less.", "easiest_direction_less_the_perfect_crystal_eV": {"r²SCAN": -4.08, "PBEsol": -3.95, "RPBE": -3.91}, "agreement": "The methods agree on the sign. In r²SCAN, PBEsol and RPBE that flux has a lower activation energy along the boundary. They span 0.17 eV, or 4% of the largest."}, "log10_rates": {"about": "The common logarithm of (kT/h) exp(−E/kT), per second, with that activation energy as E. The prefactor is assumed, and entropies and correlation are left out, so it may be off by a few powers of ten.", "at_100_C": {"easiest direction": {"r²SCAN": 2.1, "PBEsol": 1.7, "RPBE": 1.7, "spread": 0.4}, "perfect crystal": {"r²SCAN": -0.1, "PBEsol": -1.2, "RPBE": -2.5, "spread": 2.4}}, "at_400_C": {"easiest direction": {"r²SCAN": 7.2, "PBEsol": 6.9, "RPBE": 6.9, "spread": 0.3}, "perfect crystal": {"r²SCAN": 6.0, "PBEsol": 5.4, "RPBE": 4.6, "spread": 1.4}}}}, "structures": {"of": "F as an interstitial, at the boundary, relaxed in r²SCAN", "cell_A": [[4.4816, 6.9066, 0.0], [-4.4816, 6.9066, 0.0], [0.0, 0.0, 26.3751]], "boundary_at_z_A": 13.19, "symbols": "W W W W W W W W W W W W W W W W W W W W W W W W W W W W W W W W W W W W W W W W W W W W W W W W W W W W W W W W W W W W W W W W W W W W W W W W W W W W W W W W W W W W W W W W W W W W W W W W W W W W F", "lowest_form_A": [[3.36, 4.74, 0.91], [1.12, 0.14, 1.13], [3.36, 2.19, 1.66], [3.36, 4.65, 24.53], [1.12, 2.42, 25.36], [3.36, 0.31, 25.9], [1.12, 5.02, 25.92], [3.36, 11.64, 0.91], [1.12, 7.05, 1.13], [3.36, 9.09, 1.66], [3.36, 11.56, 24.53], [1.12, 9.33, 25.36], [3.36, 7.21, 25.9], [1.12, 11.92, 25.92], [1.12, 4.36, 2.3], [3.36, 6.61, 2.74], [1.12, 1.85, 3.22], [3.36, 4.01, 3.82], [1.12, 6.22, 4.27], [3.36, 1.49, 4.8], [1.12, 3.67, 5.31], [3.36, 5.85, 5.83], [1.12, 1.12, 6.32], [3.36, 3.3, 6.85], [1.12, 5.48, 7.36], [3.36, 0.75, 7.87], [1.12, 2.95, 8.36], [3.35, 5.11, 8.93], [1.11, 0.38, 9.41], [3.37, 2.6, 9.87], [1.12, 4.78, 10.44], [3.35, 6.85, 10.98], [1.13, 2.21, 11.27], [3.97, 4.43, 12.69], [1.16, 6.69, 12.68], [3.33, 1.88, 12.69], [1.13, 2.17, 14.11], [3.35, 6.82, 14.39], [1.13, 4.74, 14.92], [3.37, 2.56, 15.51], [1.11, 0.33, 15.96], [3.35, 5.07, 16.45], [1.12, 2.91, 17.02], [3.36, 0.7, 17.51], [1.12, 5.43, 18.01], [3.36, 3.25, 18.53], [1.12, 1.06, 19.04], [3.36, 5.79, 19.55], [1.12, 3.6, 20.06], [3.36, 1.42, 20.59], [1.12, 6.15, 21.09], [3.36, 3.95, 21.58], [1.12, 1.78, 22.14], [3.36, 6.52, 22.63], [1.12, 4.3, 23.07], [3.36, 2.13, 23.73], [1.12, 0.01, 24.17], [1.12, 11.27, 2.3], [3.36, 13.52, 2.75], [1.12, 8.76, 3.22], [3.36, 10.92, 3.82], [1.12, 13.13, 4.27], [3.36, 8.39, 4.8], [1.12, 10.58, 5.31], [3.36, 12.75, 5.83], [1.12, 8.03, 6.32], [3.36, 10.21, 6.86], [1.12, 12.39, 7.34], [3.36, 7.66, 7.88], [1.12, 9.85, 8.35], [3.36, 12.02, 8.93], [1.12, 7.26, 9.42], [3.36, 9.5, 9.89], [1.11, 11.68, 10.46], [3.35, 13.79, 10.96], [1.12, 9.14, 11.3], [2.65, 11.34, 12.69], [1.12, 13.54, 12.67], [3.4, 8.76, 12.69], [1.11, 9.11, 14.07], [3.35, 13.76, 14.41], [1.11, 11.65, 14.9], [3.36, 9.46, 15.49], [1.12, 7.22, 15.95], [3.37, 11.98, 16.44], [1.12, 9.8, 17.02], [3.36, 7.61, 17.5], [1.12, 12.34, 18.02], [3.36, 10.15, 18.52], [1.12, 7.97, 19.04], [3.36, 12.7, 19.55], [1.12, 10.51, 20.06], [3.36, 8.33, 20.59], [1.12, 13.06, 21.09], [3.36, 10.86, 21.57], [1.12, 8.68, 22.14], [3.36, 13.42, 22.63], [1.12, 11.2, 23.07], [3.36, 9.03, 23.73], [1.12, 6.91, 24.17], [0.52, 4.58, 12.69]], "top_of_the_easiest_route_A": [[3.36, 4.74, 0.91], [1.12, 0.14, 1.13], [3.36, 2.19, 1.66], [3.36, 4.65, 24.53], [1.12, 2.42, 25.36], [3.36, 0.31, 25.9], [1.12, 5.02, 25.92], [3.36, 11.64, 0.91], [1.12, 7.05, 1.13], [3.36, 9.09, 1.66], [3.36, 11.56, 24.53], [1.12, 9.33, 25.36], [3.36, 7.21, 25.9], [1.12, 11.92, 25.92], [1.11, 4.39, 2.3], [3.35, 6.64, 2.74], [1.11, 1.9, 3.22], [3.34, 4.07, 3.81], [1.1, 6.28, 4.27], [3.34, 1.56, 4.79], [1.1, 3.75, 5.31], [3.34, 5.94, 5.81], [1.09, 1.22, 6.32], [3.33, 3.41, 6.84], [1.09, 5.6, 7.36], [3.33, 0.88, 7.86], [1.08, 3.08, 8.36], [3.32, 5.27, 8.88], [1.08, 0.54, 9.4], [3.32, 2.75, 9.85], [1.06, 4.94, 10.46], [3.32, 7.09, 10.96], [1.05, 2.42, 11.37], [3.26, 4.54, 11.88], [1.11, 6.7, 12.62], [3.32, 2.05, 12.76], [1.13, 1.97, 14.17], [3.3, 6.75, 14.33], [1.12, 4.57, 14.8], [3.38, 2.42, 15.56], [1.16, 0.13, 15.98], [3.38, 4.94, 16.47], [1.16, 2.76, 17.05], [3.39, 0.56, 17.51], [1.17, 5.3, 18.03], [3.39, 3.14, 18.55], [1.15, 0.95, 19.05], [3.39, 5.69, 19.57], [1.15, 3.51, 20.08], [3.38, 1.34, 20.6], [1.14, 6.07, 21.1], [3.38, 3.88, 21.59], [1.14, 1.72, 22.14], [3.38, 6.47, 22.64], [1.13, 4.25, 23.08], [3.37, 2.1, 23.74], [1.13, -0.01, 24.17], [1.11, 11.3, 2.3], [3.35, 13.55, 2.74], [1.11, 8.8, 3.22], [3.34, 10.98, 3.81], [1.1, 13.19, 4.27], [3.34, 8.47, 4.79], [1.1, 10.66, 5.31], [3.34, 12.85, 5.82], [1.1, 8.13, 6.32], [3.33, 10.32, 6.84], [1.09, 12.51, 7.36], [3.33, 7.79, 7.87], [1.09, 9.98, 8.36], [3.32, 12.17, 8.89], [1.08, 7.45, 9.41], [3.32, 9.66, 9.88], [1.09, 11.84, 10.44], [3.32, 13.99, 10.95], [1.08, 9.33, 11.38], [3.32, 11.56, 12.06], [1.11, 13.68, 12.54], [3.3, 9.04, 12.82], [1.08, 8.83, 14.18], [3.34, 13.58, 14.25], [1.73, 11.29, 14.66], [3.4, 9.24, 15.62], [1.14, 7.02, 15.98], [3.45, 11.82, 16.51], [1.15, 9.67, 17.05], [3.4, 7.45, 17.53], [1.16, 12.2, 18.0], [3.4, 10.03, 18.57], [1.15, 7.86, 19.05], [3.39, 12.6, 19.57], [1.15, 10.42, 20.07], [3.38, 8.24, 20.6], [1.14, 12.97, 21.09], [3.38, 10.79, 21.59], [1.14, 8.63, 22.14], [3.38, 13.38, 22.64], [1.13, 11.16, 23.08], [3.37, 9.01, 23.74], [1.13, 6.89, 24.17], [-0.01, -1.82, 13.54]]}, "notes_on_the_results": {"doubts": ["For F in place of W, with one W vacancy, at the boundary: in this narrow cell it can travel through its periodic image, by a closed row of displaced atoms or by leaving a part of itself behind, which is no lone defect's route. Such forms, and the hops whose proposed paths do so, were set aside. ", "For F in place of W, with one W vacancy, at the boundary: at its highest point along [1-10] the two sides have sheared by 0.4 Å, which one defect couldn't do to a wide boundary, so that barrier may depend on the cell's width.", "For F in place of W, with one W vacancy, at the boundary: at its highest point along [33-1] the two sides have sheared by 0.5 Å, which one defect couldn't do to a wide boundary, so that barrier may depend on the cell's width.", "For F in place of W, with one W vacancy, at the boundary: its highest hop along [33-1] moves 4 atoms at once, by 6.4 Å in all, in a cell only 8.2 Å wide, so its barrier may depend on that width."]}, "run_times": ["search for forms and paths on the learned potential PET-MAD, 43 runs (99 to 129 atoms): 2 to 1,649 s each on 8 vCPUs (AMD EPYC, Intel Xeon).", "search for forms and paths on the learned potential PET-MAD, 3 runs (99 to 101 atoms): 1,835 to 4,200 s each on 16 vCPUs (AMD EPYC, Intel Xeon).", "r²SCAN relaxations of forms, paths and saddles in the DFT code, 136 runs (99 to 129 atoms): 147 to 8,361 s each on 8 vCPUs (AMD EPYC, AMD EPYC 9755, Intel Xeon, Intel Xeon 6975P-C).", "r²SCAN single point, with a search for lower electronic states, in the DFT code, 32 runs (99 to 129 atoms): 38 to 49 s each on one H100.", "PBEsol stresses of the perfect crystal, for its lattice, in the DFT code (1 atoms): 4 s on 16 vCPUs (AMD EPYC).", "PBEsol single point, with a search for lower electronic states, in the DFT code, 12 runs (99 to 129 atoms): 17 to 27 s each on one H100.", "RPBE stresses of the perfect crystal, for its lattice, in the DFT code (1 atoms): 5 s on 16 vCPUs (AMD EPYC).", "RPBE single point, with a search for lower electronic states, in the DFT code, 11 runs (99 to 101 atoms): 20 to 33 s each on one H100.", "r²SCAN relaxations of forms, paths and saddles in the DFT code, 7 runs (128 to 129 atoms): 172 to 731 s each on 16 vCPUs (AMD EPYC).", "r²SCAN single point, with a search for lower electronic states, in the DFT code, 2 runs (128 to 129 atoms): 40 to 42 s each on one H200.", "PBEsol single point, with a search for lower electronic states, in the DFT code, 2 runs (128 to 129 atoms): 18 to 19 s each on one H200.", "RPBE single point, with a search for lower electronic states, in the DFT code, 3 runs (128 to 129 atoms): 16 to 21 s each on one H200.", "r²SCAN relaxations of forms, paths and saddles in the DFT code, in which at least one calculation stopped for want of memory: 202 s on 8 vCPUs (AMD EPYC).", "r²SCAN single point, with a search for lower electronic states, in the DFT code (128 atoms): 372 s on 16 vCPUs (AMD EPYC).", "PBEsol single point, with a search for lower electronic states, in the DFT code (128 atoms): 125 s on 16 vCPUs (AMD EPYC).", "RPBE single point, with a search for lower electronic states, in the DFT code (128 atoms): 130 s on 16 vCPUs (AMD EPYC)."]}